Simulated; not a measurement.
{"formula": "C2H7BaO8P", "space_group": "P2_1/c", "property": "refractive index and optical absorption", "method": {"name": "r²SCAN+rVV10 by independent particles, moved to HSE06's gap, without excitons, local fields, phonons or spin–orbit coupling", "program": "dft", "known_error": "In our tests on 54 crystals with direct gaps over 1.2 eV, it missed the refractive index measured below the gap by 3% on average, while Abbe numbers were about a quarter too high, and absorption near the edge was often only half the measured."}, "notes": ["The onsets share the error of HSE06's gap. In our tests on 19 crystals other than halides to which it gave over 6 eV, HSE06 missed the measured gap, mostly an edge of absorption, by 0.65 eV on average, and was usually too narrow.", "The remaining notes are on the crystal's structure and ground state.", "The gap in r²SCAN+rVV10 is typically 20 to 30% too narrow, by our tests."], "values": {"refractive_index_at_long_wavelengths": 1.6, "electronic_permittivity": 2.55, "refractive_index_at_589_nm": 1.61, "refractive_index_at_589_nm_by_polarisation": {"at 6° from a": 1.56, "along b": 1.63, "nearly perpendicular to the ab plane": 1.64}, "birefringence_at_long_wavelengths": 0.072, "birefringence_at_589_nm": 0.074, "abbe_number": 67, "onset_of_direct_absorption_at_1_per_μm_eV": 6.9, "onset_above_band_gap_eV": 0.1, "onset_of_direct_absorption_at_10_per_μm_eV": 6.92, "direct_absorption_at_589_nm_per_μm": 0, "efficiency_of_an_ideal_solar_cell_0.5_μm_thick_by_direct_absorption_percent": 0.0}, "structure": {"cell": {"a": 6.18, "b": 11.793, "c": 12.17, "beta": 119.32}, "sites": [["Ba", "4e", 0.1377, 0.0775, 0.1914], ["H", "4e", 0.058, 0.6568, 0.7805], ["H", "4e", 0.2523, 0.5765, 0.1697], ["H", "4e", 0.2419, 0.1331, 0.5119], ["H", "4e", 0.3601, 0.6386, 0.5959], ["H", "4e", 0.3413, 0.6383, 0.2939], ["H", "4e", 0.4349, 0.0486, 0.8129], ["H", "4e", 0.4807, 0.1897, 0.7166], ["C", "4e", 0.204, 0.2007, 0.9331], ["C", "4e", 0.3557, 0.2101, 0.5324], ["P", "4e", 0.3604, 0.6749, 0.9763], ["O", "4e", 0.1298, 0.2304, 0.82], ["O", "4e", 0.1654, 0.1061, 0.9667], ["O", "4e", 0.1911, 0.6067, 0.8512], ["O", "4e", 0.2394, 0.573, 0.247], ["O", "4e", 0.2345, 0.7128, 0.4684], ["O", "4e", 0.4228, 0.2466, 0.1537], ["O", "4e", 0.4258, 0.5959, 0.6767], ["O", "4e", 0.426, 0.6008, 0.0887]], "relaxed_in": "r²SCAN+rVV10", "starting_structure": "a measured one from the Crystallography Open Database"}, "ground_state": {"method": "r²SCAN+rVV10", "program": "dft", "energy_above_hull_meV_per_atom": 95, "magnetic_order": "none"}, "notes_on_the_results": {"notes": ["Every transition is moved up by 1.25 eV, which makes the least direct gap 6.90 eV, as in HSE06. The band gap in HSE06 is 6.81 eV, and without phonons nothing is absorbed between the two.", "The transition across r²SCAN+rVV10's least direct gap, at Γ, is forbidden or nearly so: its Kane energy 2|p|²/m is under 0.01 eV. The first transition at that point whose mean Kane energy is 1 eV or more lies 1.12 eV higher. But absorption is strong just above that gap, so the transition across the least direct gap doesn't describe the edge.", "The polarisations' onsets lie close together: their spread, from where one reaches 1 per μm to where all do, is 0.01 eV.", "Up to 14 eV, the mean ε₂, smoothed by 0.1 eV, has peaks of 0.56 at 7.0 eV, 2.0 at 7.9 eV, 3.0 at 10.9 eV and 2.3 at 12.0 eV."]}, "run_times": {"this_property": ["HSE06 single point with band energies (76 atoms, 12 k-points, bands at 8 k-points): 45 s on 32 vCPUs (AMD EPYC).", "r²SCAN+rVV10 single point with independent-particle optics (76 atoms, 24 k-points, 12-point k-mesh for the optics, 373 bands, k·p interpolation between the k-points): 52 s on 16 vCPUs (AMD EPYC).", "r²SCAN+rVV10 single point with independent-particle optics (76 atoms, 24 k-points, 1 k-point for the optics, 154 empty bands): 49 s on 16 vCPUs (AMD EPYC).", "Together these used 51 vCPU-minutes."]}}